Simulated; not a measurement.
{"formula": "NiZr2N2", "space_group": "I4/mmm", "property": "orbital make-up of the electronic states", "method": {"name": "r²SCAN, with Löwdin's projections of the states", "program": "our DFT code", "known_error": "In our tests on 61 crystals, our DFT code and VASP agreed within 0.05 eV on a centre and 1 point on a share nine times in ten, but another choice of orbitals often changes a share by 10 to 60% of itself, and typically moves a centre by 0.1 eV, or by 0.3 for an early metal's d and 0.7 for a metal's p."}, "notes": ["Our DFT code projects the states on free atoms' orbitals, made orthogonal by Löwdin's method, and our own script averages over energy, so counts and shares are approximate.", "A shell's centre is the mean energy of the middle 80% of its filled states, over all its element's atoms, and its marks are the means around their 10% and 90% points. Its count includes its share of the bonds, so a formally empty shell has one too.", "What a shell has below the lowest energy that is counted, as in the 2s bands of N, O and F, is left out, so its count can be short.", "Energies are from the Fermi level, and states are counted down to −12 eV. A shell may have gaps between its marks, so its centre is a mean and needn't be a level. Weight in a distant band can pull a mark far out, and the centre too.", "Densities of states are of both spins, and are converged to about 5%, except beside narrow peaks and in dips. Those at the Fermi level are averaged over about 0.1 eV, so beside a steep edge they take in its tail.", "The rest of the states lies in shells that aren't named, such as most elements' outer s, or in no orbital, as between the atoms. Most metals' empty p shells aren't projected on, so their neighbours' counts and shares take in part of that weight."], "structure": {"cell": {"a": 3.206, "c": 11.741}, "sites": [["Ni", "2a", 0, 0, 0], ["Zr", "4e", 0, 0, 0.3539], ["N", "4e", 0, 0, 0.1628]], "relaxed_in": "r²SCAN", "starting_structure": "a calculated one, made by putting other elements into a structure from the Materials Project or the Crystallography Open Database and relaxing it with the learned potential PET-OMat"}, "values": {"filled_shells": {"Ni 3d": {"electrons_per_atom": 8.7, "centre_eV": -2.32, "lower_mark_eV": -4.5, "upper_mark_eV": -1.2}, "Zr 4d": {"electrons_per_atom": 2.5, "centre_eV": -3.89, "lower_mark_eV": -6.7, "upper_mark_eV": -0.6}, "N 2p": {"electrons_per_atom": 4.2, "centre_eV": -5.37, "lower_mark_eV": -6.9, "upper_mark_eV": -3.0}}, "states_at_the_fermi_level_per_eV_per_atom": 0.4, "mean_states_per_eV_per_atom_in_ranges_from_the_fermi_level": {"−1.5 to 0 eV": 0.33, "−0.3 to 0 eV": 0.38, "0 to 0.3 eV": 0.3, "0 to 1.5 eV": 0.28}, "shares_at_the_fermi_level_percent": {"Zr 4d": 56, "Ni 3d": 31, "N 2p": 6, "the rest": 7}, "states_at_the_fermi_level_per_eV_per_atom_of_its_element": {"Ni 3d": 0.63, "Zr 4d": 0.56, "N 2p": 0.057}}, "ground_state": {"method": "r²SCAN", "program": "our DFT code", "energy_above_hull_meV_per_atom": 2, "magnetic_order": "none"}, "notes_on_the_results": {"notes": ["Within 1.5 eV of the Fermi level the density of states, per eV and atom and averaged over about 0.1 eV, is highest (0.87) at the lower end of that range. Within 1.5 eV of the Fermi level it is lowest (0.18) at +0.40 eV."]}, "run_times": {"this_property": ["Our DFT code, r²SCAN single point with density of states (5 atoms, 11×11×11 k-mesh, 21×21×21 k-mesh for the density of states): 9 s on 16 vCPUs (AMD EPYC)."]}}